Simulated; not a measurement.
{"formula": "Tl3Mg2NiF9", "space_group": "P-3m1", "property": "magnetic ground state among collinear orders", "method": {"name": "r²SCAN+U (U = 2.4 eV on Ni)", "program": "dft", "known_error": "On oxides and halides with a U in our tests, it told rightly whether a magnet has a net moment or is an antiferromagnet in 158 of 184, missed measured ordered moments by 0.3 μB on average, and gave an order to 10 of 11 that really have none. Its competing phases and elements may have used any of our builds. Put on one zero, their energies agreed within 0.13 meV per atom in nine of ten, but about one magnetic run in fifty ended in another state."}, "notes": ["The moments are spins alone, and a site's is that within a sphere whose radius is about 0.4 of its atom's shortest bond.", "The values with spin–orbit coupling rest on a further run, with no atom moved and the spins started along c. All the others leave it out.", "In our tests on five chlorides and bromides, the gap in r²SCAN with a U was up to 1.5 eV too narrow. We have tested no fluoride, whose gap may be several eV too narrow.", "The nearest spins form triangles, whose three spins can't all be opposed. So a non-collinear order, which this search leaves out, may be lower."], "caution": "Some of these results are doubtful; see the notes after them.", "structure": {"cell": {"a": 5.774, "c": 7.074}, "sites": [["Tl", "1a", 0, 0, 0], ["Tl", "2d", "1/3", "2/3", 0.3369], ["Mg", "2d", "1/3", "2/3", 0.8362], ["Ni", "1b", 0, 0, 0.5], ["F", "3e", 0.5, 0, 0], ["F", "6i", 0.1674, 0.8326, 0.6679]], "relaxed_in": "r²SCAN+U (U = 2.4 eV on Ni)", "starting_structure": "a calculated one from the Alexandria database"}, "values": {"magnetic_order": "antiferromagnetic", "kind_of_order_is_decided_in_this_method": false, "net_moment_μB_per_formula_unit": 0.0, "site_moments_μB": {"Ni": [1.77, -1.77]}, "with_spin_orbit": {"sizes_of_spin_moments_μB": {"Ni": 1.77}}, "without_it_on_the_same_k_points": {"sizes_of_spin_moments_μB": {"Ni": 1.77}}, "list_of_orders": [{"order": "the ground state's order (spins opposed in 2/3 of the Ni–Ni pairs at 5.77 Å and all at 7.07 Å)", "energy_meV_per_magnetic_atom": -0.4}, {"order": "spins opposed in 2/3 of the Ni–Ni pairs at 5.77 Å and none at 7.07 Å", "energy_meV_per_magnetic_atom": -0.4}, {"order": "spins opposed in none of the Ni–Ni pairs at 5.77 Å and all at 7.07 Å", "energy_meV_per_magnetic_atom": 0.0}, {"order": "parallel spins", "energy_meV_per_magnetic_atom": 0}]}, "ground_state": {"method": "r²SCAN+U", "program": "dft", "energy_above_hull_meV_per_atom": 2}, "notes_on_the_results": {"notes": ["By their coarse meshes of k-points, the list's energies can be several meV off.", "The lowest orders that were compared lie within 1 meV per magnetic atom of each other, so in this method the crystal would order only below about 10 K, if at all, unless other pairs of spins couple more strongly.", "The magnetic order is undecided, since the lowest states are too close to rank with confidence. One of them has a net moment of 2.0 μB per formula unit, and the values are for another. Spins are opposed in 2/3 of the Ni–Ni pairs at 5.77 Å and in all at 7.07 Å. The spins form alternating (011) layers, 4.1 Å apart.", "This is the lowest state found from five collinear starts. The list's distances and energies, per Ni, are from rougher runs with fewer k-points, on the structure relaxed from parallel spins. With the full k-points, and relaxed only where that promised a gain, this state lies 0.4 meV per Ni below parallel spins. Relaxing this order promised next to no gain, so its structure is the one to which the parallel start relaxed. The gap depends on the order: in r²SCAN+U and on the same k-points, another state, with a net moment of 2.0 μB per formula unit, has a gap that is 0.12 eV narrower. The list leaves out the state without moments, which lies at +3150."]}}